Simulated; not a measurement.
{"material": "amorphous Si₅₅B₄₅ oxide", "nominal_atomic_percent": {"B": 16.22, "O": 63.96, "Si": 19.82}, "how_its_cells_were_made": "The learned potential PET-MAD-S 1.6 cooled 6 melts of about 99 atoms (starting temperature 4300 to 4500 K) at 120 K/ps, with its pressure corrected to DFT's, to 45% of their starting temperature, and then to 300 K in a few ps. VASP, in r²SCAN+rVV10 without spin, then relaxed each glass's atoms and volume at 0 K. Springs kept the hot anions from pairing. So fast a quench leaves more disorder than a real glass has, and the composition may really crystallise or unmix.", "caution": "Some of these results are doubtful; see the notes after them.", "cells": 6, "density": {"method": "The volume that VASP's r²SCAN+rVV10 gave after the learned potential's quench.", "known_error": "It was 4% from the measured density (root mean square) in 45 oxide glasses and dense films.", "g_per_cm3": 2.09}, "thermal_conductivity": {"method": "Calculated by the harmonic theory of Allen and Feldman, in r²SCAN+rVV10 without spin, by our plane-wave PAW DFT code. That relaxed each cell's atoms again at its volume, to 0.003 eV/Å, and found its force constants by perturbation theory, at 500 eV and Γ. They were interpolated to 4×4×4 wavevectors, with the long-ranged forces of the Born charges. A mode's diffusivity sums its couplings to the others by the heat flux, and we gave that sum's delta function a Gaussian's standard deviation of 1.7 to 1.8 meV, which is four spacings of the lower half of the modes. The modes have Bose–Einstein statistics, and the structure is frozen at every temperature. Anharmonicity, the long free paths of sound waves, any electrons' heat and a film's interfaces are left out.", "known_error": "It usually reads low, and it failed its check on films. For about 55 bulk oxide glasses at room temperature, it gave a median 0.8 of the measured value, and 0.65 to 1.1 for eight in ten. About a quarter of those were measured as diffusivities, which we multiplied by our own heat capacities. For 19 oxide and nitride films the median was 0.8 too, but that range was 0.5 to 1.6, and it predicted the changes between one laboratory's films no better than assuming none. In–Zn and In–Ga–Zn oxides read 0.45 to 0.75, and no oxide of Hf or Zr could be checked. Other temperatures are nearly unchecked, and the cold values can be much lower still, as Si₃N₄'s was at 100 K.", "numerical_tests": "In tests on three to fourteen oxide cells each, other k-points, a higher cutoff or HSE06 moved the value at 300 K by under 2%. Twice the atoms moved Al₂O₃'s by 2%, and SiO₂'s by −1 ± 8%. VASP's force constants, with our own sum, agreed within 3% in two cells.", "at_300_k_w_per_m_k": 0.753, "its_standard_error_over_the_cells": 0.02, "by_cell_at_300_k_w_per_m_k": {"1": 0.776, "2": 0.782, "3": 0.742, "4": 0.734, "5": 0.799, "6": 0.684}, "thermal_diffusivity_at_300_k_mm2_per_s": 0.458, "by_temperature_w_per_m_k": {"100 K": 0.375, "150 K": 0.513, "200 K": 0.615, "250 K": 0.692, "300 K": 0.753, "400 K": 0.842, "500 K": 0.902, "600 K": 0.944}}, "minimum_thermal_conductivity": {"method": "Cahill and Pohl's formula, for comparison, with the speeds of sound from Voigt's averages of VASP's r²SCAN+rVV10 elastic constants. For those a learned potential proposed how the ions follow a strain.", "known_error": "For about 75 oxides and nitrides, the value at 300 K was a median 1.0 times the measured one, and 0.7 to 1.6 for eight in ten. Such cells' Young's moduli average about a fifth under the measured ones, so the speeds are probably a tenth low.", "longitudinal_and_transverse_speeds_km_per_s": [4.8, 2.88], "at_300_k_w_per_m_k": 0.92, "at_high_temperature_w_per_m_k": 1.0}, "thermodynamics": {"method": "Our harmonic sums over the same r²SCAN+rVV10 modes of our DFT code, at constant volume.", "known_error": "They weren't checked against measurements. They leave out anharmonicity, expansion, the glass transition and the configurational entropy.", "heat_capacity_j_per_g_k": {"100 K": 0.296, "150 K": 0.444, "200 K": 0.575, "250 K": 0.688, "300 K": 0.787, "400 K": 0.945, "500 K": 1.06, "600 K": 1.14}, "vibrational_entropy_at_300_k_j_per_k_and_mole_of_atoms": 13.9, "zero_point_energy_mev_per_atom": 115.0}, "vibrations": {"method": "Our sums over the same harmonic r²SCAN+rVV10 modes and Allen–Feldman diffusivities of our DFT code, with the cells pooled. A participation ratio is 1 where all atoms share a mode's energy equally.", "known_error": "They weren't checked against measurements. In four cells of various glasses, VASP's wavenumbers agreed within about 5 cm⁻¹ (root mean square). So small a cell describes the lowest band poorly, and overstates a localised mode's participation ratio.", "columns": ["per cent of the modes", "their mean diffusivity in mm²/s", "per cent of the conductivity at 300 K", "their mean participation ratio at Γ", "per cent of the infrared intensity at Γ, by the Born charges of every cell"], "by_wavenumber_per_cm": {"0 to 100": [7.6, 0.73, 21.7, 0.45, 0.0], "100 to 200": [10.9, 0.587, 24.1, 0.41, 0.1], "200 to 300": [9.3, 0.537, 17.5, 0.43, 0.4], "300 to 400": [10.5, 0.439, 14.4, 0.43, 2.1], "400 to 500": [9.6, 0.34, 9.0, 0.41, 5.4], "500 to 600": [6.2, 0.254, 3.6, 0.35, 3.3], "600 to 700": [7.6, 0.259, 3.6, 0.25, 3.2], "700 to 800": [5.9, 0.318, 2.8, 0.31, 2.7], "800 to 900": [4.7, 0.169, 0.9, 0.22, 4.0], "900 to 1000": [4.9, 0.118, 0.5, 0.18, 6.9], "1000 to 1100": [5.2, 0.131, 0.4, 0.14, 17.4], "1100 to 1200": [6.1, 0.196, 0.6, 0.18, 15.7], "1200 to 1300": [2.5, 0.14, 0.1, 0.1, 10.5], "1300 to 1400": [4.8, 0.283, 0.3, 0.14, 18.6], "1400 to 1500": [3.6, 0.344, 0.2, 0.14, 8.5], "1500 to 1600": [0.5, 0.152, 0.0, 0.08, 0.8], "2000 to 2100": [0.1, 0.009, 0.0, 0.02, 0.3]}}, "dielectric_response": {"method": "Perturbation theory in r²SCAN+rVV10 by our DFT code, on a shifted 2×2×2 mesh, with the ions' part from the harmonic modes at Γ. One soft mode can dominate that part in a cell, so these are medians over every cell.", "known_error": "These weren't themselves checked against measurements. In 356 oxide cells both constants were a median 2% above those of a method in VASP, whose static constant erred by about 25% against measured oxides. That one was 1.6 to 1.8 times too high for five of nine films with much La or Zr, and only 0.4 to 0.6 of the four highest measured constants, those of Nb₂O₅, SrTa₂O₆, LaLuO₃ and a bismuth borate.", "electronic_dielectric_constant": 2.15, "static_dielectric_constant": 3.66, "mean_born_charges_e": {"B": 2.25, "O": -1.57, "Si": 3.24}}, "notes_on_the_results": {"caution": ["In these cells, as last relaxed in r²SCAN+rVV10 by our DFT code, boron has only two neighbours within 2 Å at 2 of 96 sites. The learned potential's fast quench often leaves such atoms, which a real glass needn't have. In r²SCAN+rVV10, cells with them typically have a harmonic mode at 1,800 to 2,100 cm⁻¹, which cells without them lack."]}, "run_times": ["r²SCAN+rVV10 relaxation, perturbation theory with a field and Allen–Feldman sums in our DFT code, 6 runs (97 to 100 atoms): 386 to 546 s each on 16 vCPUs (AMD EPYC, Intel Xeon)."]}